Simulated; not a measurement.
{"property": "hyperfine couplings of a paramagnetic defect, as ESR and ENDOR would see them", "host": "α-Al₂O₃", "formula": "Al2O3", "defect": "Cl on a site of O next to an interstitial H", "symbol": "Cl_O–H_i", "charge": 1, "spin_S": "1/2", "method": "Every coupling is calculated by DFT, and not measured, in the plane-wave PAW program VASP 6.6.1 (a patched build), with the tensors as in Szász, Hornos, Marsman and Gali (Phys. Rev. B 88, 075202). Each is under its method's name: the screened hybrid HSE06; DD-PBE0, an unscreened hybrid with a share of 1/ε∞ = 0.322 of exact exchange (with ε∞ from r²SCAN in our DFT code); the meta-GGA r²SCAN; or the GGA PBEsol. With less exact exchange a trapped carrier tends to spread further. The cell has 190 sites, on r²SCAN's lattice from our DFT code, with the Γ point alone, a cutoff of 400 eV and the PAW files Al_GW, Cl_GW, H and O. The starting structure and the spin came from an earlier search over sites, shapes and spins, in r²SCAN and HSE06 in our DFT code. HSE06 relaxed it at that spin, aiming at forces under 0.05 eV/Å. Each method was then made self-consistent at that one structure and spin, from HSE06's orbitals. The contact term includes VASP's perturbative term for the core's polarisation at O, which VASP finds with a GGA's potential in every method. It leaves out the frozen core's polarisation at Al and Cl. The calculation is scalar-relativistic, with no spin–orbit coupling, and so has no g shift and no orbital term. It has no vibrations either. Nuclear spins, moments and abundances are from EasySpin's table, after Stone (IAEA INDC(NDS)-0658 and 0650).", "lab_check": "For nuclei other than transition-metal guests' own, the method passed its check against 73 measured couplings of 45 centres: HSE06's median error in a coupling's size was 7%, with 65 within 30%. DD-PBE0's was 7%, r²SCAN's 10% and PBEsol's 19%. HSE06's median error in 16 measured quadrupole couplings' sizes was 8%, and 58 of 71 centres had the point group of their source's model. Signs weren't checked, and many of the measured values were read from abstracts or from others' tables. Another 8 measured centres have no finished calculation.", "known_error": "In tests in HSE06 on a few centres, the largest coupling of the atom with the most spin changed by up to 7% in a cell twice as large (5 centres, in SiC, AlN, Si₃N₄ and HfO₂), by up to 3% with a higher cutoff and finer grids (9 centres), and by under 1% when relaxed further (10). In the first two of those tests, weaker couplings changed by up to 11% and 6%. All of those were at the Γ point. For five more centres in smaller cells of InGaZnO₄, In₂O₃ and ZnO, three of them at a mean-value point, the higher cutoff and finer grids changed none by over 4%. In narrower gaps the spin reaches further, and the errors are larger: for Se⁺ in Si, in PBEsol, 512 sites on a mesh changed the nearest Si's coupling by about 20%, and a weaker one by over a factor of two. Each PAW file was tested on a few small radicals or free ions, against all-electron X2C in PySCF in the same functional, with the coupling's operator by our own code. Each isotope below has VASP's error in a for the worst test with s-like spin, and for the worst with pure p or d spin, whose a comes from polarisation alone, where there was such a test. Those errors are percentages of the all-electron HSE06 value, and a positive one lies on the side away from zero. With p or d spin, much of r²SCAN's and PBEsol's difference from HSE06 in a is this error in the core's treatment, so b and the atoms' spins compare the functionals more fairly. The field gradients weren't tested in that way. Quadrupole couplings of B, Zn, Ga, Ge and In may be somewhat off. Searching 61 defects again, with three times the random moves, found a lower state at 7 of their 183 stable charges (4%).", "definitions": "Couplings are for H = S·A·I, with the state's whole spin S, and include the sign of the isotope's magnetic moment. The isotropic part a is the contact term. The axial part b is half of the dipolar principal value of largest size, so an axial tensor has a + 2b along its axis and a − b across it. At g = 2, 28.0 MHz splits a line by 1 mT. Vzz is the electric field gradient's principal value of largest size, and η is |Vxx − Vyy|/|Vzz|. In the methods other than HSE06, b and Vzz are from the principal values whose axes lie nearest to HSE06's. An atom's spin is the net spin, in electrons, of all the space that is nearer to it than to any other atom, so a vacancy's is shared among its neighbours. The parts by angular momentum are those within its PAW sphere, which misses much of a diffuse orbital and can take in some of a neighbour's. Places are in Å from the defect's middle. They and the axes are in the Cartesian frame of the primitive cell below. A small v is a vacancy.", "notes": ["In the search this charge was never the lowest, at any Fermi level in the gap, so it would be seen only out of equilibrium, as after light or irradiation.", "A list of an atom's neighbours stops at twelve, so more can lie within its range of lengths.", "The quadrupole coupling of Al may be somewhat too small, through its PAW file."], "structure_in_HSE06": {"in_words": "One H lies between the sites, with 2 Al at 1.83 to 1.93 Å and 6 O at 2.00 to 2.09 Å. One Cl lies on a 4-fold site of O, with 4 Al at 2.14 to 2.26 Å and 8 O at 2.66 to 2.76 Å. Those two atoms are 3.64 Å apart.", "atoms_as_element_x_y_z_spin": ["H 0.39 -0.70 -1.63 0.64", "Cl -0.39 0.70 1.63 0.00", "Al 0.45 -0.82 0.19 0.01", "Al 0.42 -0.70 -3.57 0.00", "O -0.52 -2.10 -2.72 0.06", "O -0.33 0.81 -2.73 0.05", "O 2.10 -0.80 -2.72 0.05", "O -1.32 -0.59 -0.54 0.06", "O 1.34 0.70 -0.50 0.06", "O 1.20 -2.27 -0.53 0.05", "Al 0.54 2.34 2.64 0.00", "Al -2.28 0.71 0.63 0.00", "Al 0.51 -0.77 3.09 0.00"]}, "spin_on_all_atoms_by_element": {"HSE06": {"Al": 0.02, "Cl": 0.0, "H": 0.64, "O": 0.34}, "DD-PBE0": {"Al": 0.02, "Cl": 0.0, "H": 0.65, "O": 0.33}, "r²SCAN": {"Al": 0.02, "Cl": 0.0, "H": 0.64, "O": 0.34}, "PBEsol": {"Al": 0.04, "Cl": 0.0, "H": 0.59, "O": 0.37}}, "isotopes": {"¹H": {"I": "1/2", "γ/2π_MHz/T": 42.577, "natural_abundance_percent": 99.9885, "tests_on_radicals": {"with s-like spin": {"all_electron_a_in_HSE06_MHz": 1440, "VASP's_error_percent": {"HSE06": 0, "r²SCAN": 1, "PBEsol": 0}}}}, "³⁵Cl": {"I": "3/2", "γ/2π_MHz/T": 4.177, "Q_barn": -0.0817, "natural_abundance_percent": 75.78, "tests_on_radicals": {"with s-like spin": {"all_electron_a_in_HSE06_MHz": 75.1, "VASP's_error_percent": {"HSE06": 2, "r²SCAN": -10, "PBEsol": 9}}, "with pure p spin": {"all_electron_a_in_HSE06_MHz": -17.0, "VASP's_error_percent": {"HSE06": -28, "r²SCAN": 82, "PBEsol": -97}}, "VASP's_error_in_b_in_HSE06_percent": 0}}, "¹⁷O": {"I": "5/2", "γ/2π_MHz/T": -5.774, "Q_barn": -0.0256, "natural_abundance_percent": 0.038, "tests_on_radicals": {"with s-like spin": {"all_electron_a_in_HSE06_MHz": -275, "VASP's_error_percent": {"HSE06": 3, "r²SCAN": 15, "PBEsol": 6}}, "with pure p spin": {"all_electron_a_in_HSE06_MHz": -58.8, "VASP's_error_percent": {"HSE06": 5, "r²SCAN": 69, "PBEsol": 19}}, "VASP's_error_in_b_in_HSE06_percent": 2}}, "²⁷Al": {"I": "5/2", "γ/2π_MHz/T": 11.103, "Q_barn": 0.1466, "natural_abundance_percent": 100.0, "tests_on_radicals": {"with s-like spin": {"all_electron_a_in_HSE06_MHz": 640, "VASP's_error_percent": {"HSE06": -1, "r²SCAN": -5, "PBEsol": 0}}, "with pure p spin": {"all_electron_a_in_HSE06_MHz": -118, "VASP's_error_percent": {"HSE06": 4, "r²SCAN": 11, "PBEsol": -4}}, "VASP's_error_in_b_in_HSE06_percent": 0}}}, "about_the_shells": "No symmetry was imposed on the runs. The approximate point group has those of the crystal's operations that keep the nearby atoms within 0.07 Å (0.2 Å in a flexible network, if its bonds match), and the main spins and their couplings within 15%, in HSE06 or on a mesh if one was run. Spins and tensors are averaged over it, since the supercell and its k-point often have less symmetry than the defect. Where they split like nuclei by more than that, the group found is too low. A shell is the nuclei of one element that lie about as far from the defect's middle and whose principal values match within about 5% of the largest, by symmetry or by chance. Its values are their mean, and its place, neighbours and axis are those of one of them. Only the defect's own atoms, those with the most spin and the most strongly coupled are given, and none that lies nearly as close to the defect's image in the next cell. The values are for one frozen structure, whose spin can be gathered on fewer atoms than ESR finds. A real centre that hops or tunnels between like distortions shows their average, and one on another of the host's sites may differ.", "approximate_point_group": "C1", "shells": [{"nucleus": "¹H", "count": 1, "role": "the defect's own and the one with the most spin in HSE06", "place_Å": "0.39 -0.70 -1.63", "neighbours": "2 Al at 1.83 to 1.93 Å and 6 O at 2.00 to 2.09 Å", "spin_on_each_atom": {"HSE06": 0.644, "DD-PBE0": 0.653, "r²SCAN": 0.637, "PBEsol": 0.594}, "spin_in_its_sphere_in_HSE06": {"s": 0.362, "p": 0.002}, "isotropic_a_MHz": {"HSE06": 1395, "DD-PBE0": 1417, "r²SCAN": 1416, "PBEsol": 1250}, "axial_b_MHz": {"HSE06": 9.58, "DD-PBE0": 9.63, "r²SCAN": 9.8, "PBEsol": 9.35}, "principal_values_in_HSE06_MHz": [1414, 1385, 1385], "axis_of_b_in_HSE06": "0.01 -0.08 1.00"}, {"nucleus": "³⁵Cl", "count": 1, "role": "the defect's own", "place_Å": "-0.39 0.70 1.63", "from_the_nearest_atom_with_the_most_spin_Å": 3.64, "neighbours": "4 Al at 2.14 to 2.26 Å", "spin_on_each_atom": {"HSE06": 0.0, "DD-PBE0": 0.0, "r²SCAN": 0.0, "PBEsol": 0.0}, "isotropic_a_MHz": {"HSE06": -0.41, "DD-PBE0": -0.43, "r²SCAN": -0.53, "PBEsol": -0.32}, "axial_b_MHz": {"HSE06": 0.09, "DD-PBE0": 0.09, "r²SCAN": 0.07, "PBEsol": 0.09}, "principal_values_in_HSE06_MHz": [-0.51, -0.48, -0.22], "axis_of_b_in_HSE06": "-0.20 0.43 0.88", "quadrupole_coupling_eQVzz/h_MHz": {"HSE06": 13.6, "DD-PBE0": 13.6, "r²SCAN": 13.3, "PBEsol": 13.4}, "η_in_HSE06": 0.65}, {"nucleus": "¹⁷O", "count": 2, "place_Å": "-1.32 -0.59 -0.54", "from_the_nearest_atom_with_the_most_spin_Å": 2.04, "neighbours": "4 Al at 1.86 to 2.00 Å and 1 H at 2.04 Å", "spin_on_each_atom": {"HSE06": 0.056, "DD-PBE0": 0.056, "r²SCAN": 0.057, "PBEsol": 0.06}, "spin_in_its_sphere_in_HSE06": {"s": 0.005, "p": 0.046}, "isotropic_a_MHz": {"HSE06": -41.3, "DD-PBE0": -42.5, "r²SCAN": -44.0, "PBEsol": -38.5}, "core's_part_of_a_in_HSE06_MHz": 7.65, "axial_b_MHz": {"HSE06": -10.2, "DD-PBE0": -10.2, "r²SCAN": -10.6, "PBEsol": -10.3}, "principal_values_in_HSE06_MHz": [-61.8, -31.1, -31.0], "axis_of_b_in_HSE06": "0.90 -0.01 -0.43", "quadrupole_coupling_eQVzz/h_MHz": {"HSE06": 2.19, "DD-PBE0": 2.21, "r²SCAN": 2.1, "PBEsol": 2.0}, "η_in_HSE06": 0.52}, {"nucleus": "¹⁷O", "count": 1, "place_Å": "-0.52 -2.10 -2.72", "from_the_nearest_atom_with_the_most_spin_Å": 2.0, "neighbours": "4 Al at 1.87 to 1.99 Å and 1 H at 2.00 Å", "spin_on_each_atom": {"HSE06": 0.057, "DD-PBE0": 0.056, "r²SCAN": 0.059, "PBEsol": 0.062}, "spin_in_its_sphere_in_HSE06": {"s": 0.005, "p": 0.048}, "isotropic_a_MHz": {"HSE06": -39.4, "DD-PBE0": -40.6, "r²SCAN": -42.2, "PBEsol": -36.3}, "core's_part_of_a_in_HSE06_MHz": 7.93, "axial_b_MHz": {"HSE06": -10.5, "DD-PBE0": -10.5, "r²SCAN": -10.9, "PBEsol": -10.7}, "principal_values_in_HSE06_MHz": [-60.5, -28.9, -28.9], "axis_of_b_in_HSE06": "0.43 0.75 0.50", "quadrupole_coupling_eQVzz/h_MHz": {"HSE06": 2.21, "DD-PBE0": 2.23, "r²SCAN": 2.12, "PBEsol": 2.01}, "η_in_HSE06": 0.49}, {"nucleus": "¹⁷O", "count": 1, "place_Å": "-0.33 0.81 -2.73", "from_the_nearest_atom_with_the_most_spin_Å": 2.01, "neighbours": "4 Al at 1.84 to 1.98 Å and 1 H at 2.01 Å", "spin_on_each_atom": {"HSE06": 0.049, "DD-PBE0": 0.049, "r²SCAN": 0.051, "PBEsol": 0.053}, "spin_in_its_sphere_in_HSE06": {"s": 0.004, "p": 0.041}, "isotropic_a_MHz": {"HSE06": -35.4, "DD-PBE0": -36.5, "r²SCAN": -37.8, "PBEsol": -32.7}, "core's_part_of_a_in_HSE06_MHz": 6.77, "axial_b_MHz": {"HSE06": -9.15, "DD-PBE0": -9.12, "r²SCAN": -9.47, "PBEsol": -9.21}, "principal_values_in_HSE06_MHz": [-53.7, -26.3, -26.2], "axis_of_b_in_HSE06": "-0.43 0.76 -0.48", "quadrupole_coupling_eQVzz/h_MHz": {"HSE06": 2.09, "DD-PBE0": 2.11, "r²SCAN": 2.0, "PBEsol": 1.9}, "η_in_HSE06": 0.5}, {"nucleus": "¹⁷O", "count": 1, "place_Å": "2.10 -0.81 -2.72", "from_the_nearest_atom_with_the_most_spin_Å": 2.03, "neighbours": "4 Al at 1.86 to 1.98 Å and 1 H at 2.03 Å", "spin_on_each_atom": {"HSE06": 0.05, "DD-PBE0": 0.049, "r²SCAN": 0.051, "PBEsol": 0.054}, "spin_in_its_sphere_in_HSE06": {"s": 0.004, "p": 0.041}, "isotropic_a_MHz": {"HSE06": -34.4, "DD-PBE0": -35.4, "r²SCAN": -36.8, "PBEsol": -31.7}, "core's_part_of_a_in_HSE06_MHz": 6.88, "axial_b_MHz": {"HSE06": -9.23, "DD-PBE0": -9.19, "r²SCAN": -9.57, "PBEsol": -9.35}, "principal_values_in_HSE06_MHz": [-52.8, -25.2, -25.1], "axis_of_b_in_HSE06": "0.88 0.00 -0.48", "quadrupole_coupling_eQVzz/h_MHz": {"HSE06": 2.21, "DD-PBE0": 2.23, "r²SCAN": 2.12, "PBEsol": 2.02}, "η_in_HSE06": 0.49}, {"nucleus": "¹⁷O", "count": 1, "place_Å": "1.20 -2.27 -0.53", "from_the_nearest_atom_with_the_most_spin_Å": 2.09, "neighbours": "4 Al at 1.78 to 1.97 Å", "spin_on_each_atom": {"HSE06": 0.05, "DD-PBE0": 0.049, "r²SCAN": 0.051, "PBEsol": 0.053}, "spin_in_its_sphere_in_HSE06": {"s": 0.004, "p": 0.041}, "isotropic_a_MHz": {"HSE06": -31.4, "DD-PBE0": -32.4, "r²SCAN": -33.6, "PBEsol": -29.0}, "core's_part_of_a_in_HSE06_MHz": 7.03, "axial_b_MHz": {"HSE06": -9.37, "DD-PBE0": -9.34, "r²SCAN": -9.67, "PBEsol": -9.46}, "principal_values_in_HSE06_MHz": [-50.1, -22.0, -21.9], "axis_of_b_in_HSE06": "-0.45 0.77 -0.45", "quadrupole_coupling_eQVzz/h_MHz": {"HSE06": 2.02, "DD-PBE0": 2.03, "r²SCAN": 1.93, "PBEsol": 1.85}, "η_in_HSE06": 0.58}, {"nucleus": "²⁷Al", "count": 1, "place_Å": "0.45 -0.82 0.19", "from_the_nearest_atom_with_the_most_spin_Å": 1.83, "neighbours": "5 O at 1.78 to 2.04 Å, 1 H at 1.83 Å and 1 Cl at 2.26 Å", "spin_on_each_atom": {"HSE06": 0.01, "DD-PBE0": 0.009, "r²SCAN": 0.008, "PBEsol": 0.014}, "spin_in_its_sphere_in_HSE06": {"s": -0.003, "p": 0.005, "d": 0.011}, "isotropic_a_MHz": {"HSE06": -25.4, "DD-PBE0": -26.9, "r²SCAN": -25.3, "PBEsol": -9.6}, "axial_b_MHz": {"HSE06": 5.63, "DD-PBE0": 5.65, "r²SCAN": 5.34, "PBEsol": 5.8}, "principal_values_in_HSE06_MHz": [-31.1, -31.0, -14.2], "axis_of_b_in_HSE06": "0.05 -0.05 1.00", "quadrupole_coupling_eQVzz/h_MHz": {"HSE06": -4.56, "DD-PBE0": -4.65, "r²SCAN": -4.35, "PBEsol": -4.23}, "η_in_HSE06": 0.84}], "agreement_between_methods": {"about": "Each is against HSE06. The overlap is 1 − Σ|s − s′|/Σ(|s| + |s′|) over all atoms, and is 1 where their spins are the same. The counts and the mean are over the shells above that have a principal value of 5 MHz or more in HSE06, and the mean is of the changes' sizes, in the principal value whose axis lies nearest to that of HSE06's largest.", "DD-PBE0": {"overlap_of_the_atoms'_spins": 0.99, "shells_with_the_same_sign_of_a": "7 of 7", "same_strongest_shell": true, "mean_change_in_the_largest_principal_value_percent": 2}, "r²SCAN": {"overlap_of_the_atoms'_spins": 0.99, "shells_with_the_same_sign_of_a": "7 of 7", "same_strongest_shell": true, "mean_change_in_the_largest_principal_value_percent": 4}, "PBEsol": {"overlap_of_the_atoms'_spins": 0.95, "shells_with_the_same_sign_of_a": "7 of 7", "same_strongest_shell": true, "mean_change_in_the_largest_principal_value_percent": 12}}, "host_crystal": {"space_group": "R-3c", "primitive_cell_Å": ["-4.7596 0.0000 0.0000", "2.3798 -4.1219 0.0000", "-2.3798 1.3740 4.3321"], "supercell_matrix": [[-2, -3, -1], [0, 2, -1], [3, 0, -1]], "nearest_image_Å": 12.7}, "run_times": ["a rough start in PBEsol or PBEsol+U, an HSE06 relaxation, and the couplings in HSE06 and then in the three other methods, in VASP (191 atoms): 2,041 s on 16 vCPUs (Intel Xeon)."]}